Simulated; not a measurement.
{"material": "I4₁/amd Sn(101) on Pm-3m PdCu₃(110)", "family": "joints between two conductors", "design": {"substrate": "PdCu3", "film": "Sn", "fit": 1}, "method": "One abrupt interface between two stoichiometric slabs in vacuum, at 0 K, with the film strained to the substrate. Indices are on the axes of each space group's standard setting. Each crystal was relaxed beforehand in r²SCAN+rVV10 in VASP. The learned potential PET-MAD ranked its faces and endings, and with D3 chose the arrangement, and but for magnetic metals and some other magnets set the film's thinning and inner displacements and each slab's far face, which DFT holds as they are. r²SCAN+rVV10 in our DFT code (PAW, 480 eV, dipole correction) relaxed up to 6 Å on each side of the interface, and the same atoms of each slab alone, for up to three pairs of endings. The values are those of the pair with the highest work of separation less the cost of its two cuts, which is the potential's less what the bare slabs gain in DFT.", "check_against_measurements": {"summary": "The works were compared with published values for 30 pairs. The 6 pairs of solid elements, whose values rest on estimated surface energies, were 0.27 J/m² off (root mean square), but the 24 of a metal on a carbide, nitride or boride, mostly measured as liquid drops and then raised by 28% (the median by which the solid metals' calculated surface energies exceed their liquids' measured surface tensions), were 1.3 J/m² too high on average, and their differences hardly beat predicting none (1.15 against 1.26 J/m²). The work functions of 41 faces, nearly all of elements, were 0.31 eV off, and 0.11 eV too low on average. Works between other compounds, and the distance, are unchecked. About a fifth of the library was added after this comparison: most of its magnets, ordered alloys and semimetals, every crystal of over 24 atoms, and those with Pr, Nd or a noble gas.", "properties": {"work of separation": {"bar": "missed, with an error in a change of 1.18 J/m², against a bar of 0.45 and 1.44 for predicting no change", "least_change_taken_as_resolved": "1.45 J/m²"}, "contact potential": {"bar": "missed, with an error in a change of 0.41 eV, against a bar of 0.30 and 0.82 for predicting no change", "least_change_taken_as_resolved": "0.45 eV"}}}, "warnings": ["Nothing tests how far the two crystals would react in time, or whether this interface could be grown. Other faces, endings or oxygen contents can give very different values."], "caution": "Some of these results are doubtful; see the notes after them.", "substrate": {"formula": "PdCu3", "space_group": "Pm-3m", "lattice_lengths_A": [3.665, 3.665, 3.665], "face": "(110)", "cells_in_the_ending": 1, "outer_planes_before_relaxing": "PdCu, Cu₂ at 1.3 Å, PdCu at 2.6 Å", "on_the_relaxed_bare_face": "each element's outermost atom lies at a depth of 0.0 Å for Pd and 0.1 Å for Cu", "bare_work_function_eV": 4.42}, "film": {"formula": "Sn", "space_group": "I4_1/amd", "lattice_lengths_A": [5.836, 5.836, 3.185], "face": "(101)", "cells_in_the_ending": 1, "outer_planes_before_relaxing": "Sn, Sn at 0.7 Å, Sn at 2.8 Å", "note": "The lattice lengths are the unstrained crystal's, and the bare levels the strained film's.", "bare_work_function_eV": 4.45}, "fit": "4 cells of Sn(101) on 4 of PdCu₃(110), with [1-3-1] along [1-12], in 76.0 Å² and 120 atoms; the film is strained by +2.1% and −4.1% in the plane and +1.6% along its normal", "values": {"work_of_separation_J_per_m2": 2.66, "shortest_distance_across_A": 2.59, "contact_potential_eV": 0.04}, "standard_errors": {}, "definitions": {"work_of_separation_J_per_m2": "The energy to part the interface into two relaxed slabs, with the film still strained.", "shortest_distance_across_A": "The shortest distance between an atom of the substrate and one of the film.", "contact_potential_eV": "The film's work function less the substrate's, on the bare faces that join."}, "search": ["the learned potential PET-MAD, with D3's dispersion, relaxed 32 placings of 2 pairs of endings, and has a work of separation of 2.72 J/m² for this one", "PdCu₃ ends, before relaxing and in one cell of its face, in PdCu, Cu₂ at 1.3 Å, PdCu at 2.6 Å", "Sn ends, before relaxing and in one cell of its face, in Sn, Sn at 0.7 Å, Sn at 2.8 Å"], "other_endings": ["in the same DFT with PdCu₃ ending in Cu₂, PdCu at 1.3 Å, Cu₂ at 2.6 Å, which ranks 0.40 J/m² behind: contact potential −0.19 eV and work of separation 2.26 J/m², with a bare work function of 4.65 eV for PdCu₃ and Sn–Cu nearest across (its joined cell's furthest atom, of Sn, moved 1.56 Å; less sure, for a rearranged joined cell)"], "bonding": "shortest distance across 2.59 Å (Sn–Cu, the film's atom first); contacts within 1.17 times their covalent radii and 0.7 Å of both atoms' shortest: Sn–Cu 21.1 per nm² at 2.59–2.91 Å, Sn–Pd 15.8 per nm² at 2.63–2.76 Å", "structure": {"cell_A": [[7.33, 5.183, 0.0], [-7.33, 5.183, 0.0], [0.0, 0.0, 38.4]], "symbols": "Cu Cu Pd Cu Cu Cu Pd Cu Cu Cu Pd Cu Cu Cu Pd Cu Cu Cu Pd Cu Cu Cu Pd Cu Cu Cu Pd Cu Cu Cu Pd Cu Cu Cu Pd Cu Cu Cu Pd Cu Cu Cu Pd Cu Cu Cu Pd Cu Cu Cu Pd Cu Cu Cu Pd Cu Cu Cu Pd Cu Cu Cu Pd Cu Cu Cu Pd Cu Cu Cu Pd Cu Cu Cu Pd Cu Cu Cu Pd Cu Sn Sn Sn Sn Sn Sn Sn Sn Sn Sn Sn Sn Sn Sn Sn Sn Sn Sn Sn Sn Sn Sn Sn Sn Sn Sn Sn Sn Sn Sn Sn Sn Sn Sn Sn Sn Sn Sn Sn Sn", "substrate_atoms": 80, "positions_from_the_learned_potential_A": [[-1.83, 9.01, 6.53], [-1.83, 6.53, 6.53], [-3.67, 5.18, 7.63], [3.66, 2.59, 7.65], [-1.83, 6.48, 8.99], [5.5, 3.89, 8.99], [-3.66, 7.77, 10.26], [-3.66, 5.18, 10.25], [-1.83, 9.07, 11.53], [-1.83, 6.48, 11.53], [-3.67, 5.18, 12.83], [-3.67, 7.78, 12.83], [-1.83, 6.48, 14.1], [-1.83, 9.07, 14.1], [-3.65, 7.78, 15.37], [-3.68, 5.18, 15.41], [-1.81, 9.08, 16.69], [-1.85, 6.45, 16.67], [-3.76, 5.14, 18.06], [-3.67, 7.75, 17.88], [1.83, 3.83, 6.53], [1.83, 1.35, 6.53], [-0.0, 10.37, 7.63], [-0.0, 2.59, 7.65], [-5.5, 6.48, 8.99], [1.83, 3.89, 8.99], [0.0, 2.59, 10.26], [-7.33, 5.18, 10.25], [1.83, 3.89, 11.53], [1.83, 1.3, 11.53], [-0.0, 0.0, 12.83], [-0.0, 2.59, 12.83], [1.83, 1.3, 14.1], [1.83, 3.89, 14.1], [-0.01, 2.6, 15.4], [-0.0, 10.36, 15.41], [1.84, 3.89, 16.66], [1.82, 1.29, 16.63], [-7.26, 5.18, 18.06], [-0.03, 2.62, 17.98], [1.83, 9.01, 6.53], [1.83, 6.53, 6.53], [-0.0, 5.18, 7.63], [-0.0, 7.77, 7.65], [1.83, 6.48, 8.99], [-5.5, 3.89, 8.99], [0.0, 7.77, 10.26], [0.0, 5.18, 10.25], [1.83, 9.07, 11.53], [1.83, 6.48, 11.53], [-0.0, 5.18, 12.83], [-0.0, 7.78, 12.83], [1.83, 6.48, 14.1], [1.83, 9.07, 14.1], [-0.01, 7.77, 15.39], [-0.01, 5.18, 15.39], [1.82, 9.05, 16.66], [1.84, 6.46, 16.64], [0.02, 5.16, 18.0], [0.0, 7.76, 17.95], [-1.83, 3.83, 6.53], [-1.83, 1.35, 6.53], [3.66, 5.18, 7.63], [3.66, 7.77, 7.65], [5.5, 6.48, 8.99], [-1.83, 3.89, 8.99], [3.67, 7.77, 10.26], [3.67, 5.18, 10.25], [-1.83, 3.89, 11.53], [5.5, 6.48, 11.53], [3.67, 5.18, 12.83], [3.67, 7.78, 12.83], [-1.83, 1.3, 14.1], [-1.84, 3.89, 14.1], [-3.66, 2.59, 15.39], [3.67, 5.18, 15.4], [-1.85, 3.9, 16.7], [5.52, 6.47, 16.66], [3.67, 5.17, 18.0], [3.67, 7.76, 17.94], [-3.24, 7.67, 31.87], [3.04, 6.27, 30.92], [3.69, 3.84, 29.14], [2.65, 7.57, 28.12], [3.21, 5.31, 26.24], [-3.33, 7.74, 25.31], [2.63, 6.79, 23.37], [3.51, 4.1, 22.85], [-3.97, 3.76, 20.33], [1.85, 6.42, 19.53], [0.42, 5.08, 31.87], [-0.62, 8.86, 30.92], [0.03, 6.43, 29.14], [6.32, 4.98, 28.12], [-0.46, 7.9, 26.24], [0.34, 5.15, 25.31], [-0.84, 9.3, 23.47], [-0.18, 6.52, 22.33], [-1.81, 1.3, 19.52], [-0.13, 8.97, 20.33], [-5.08, 3.79, 31.87], [1.21, 2.38, 30.92], [-5.47, 5.14, 29.14], [0.82, 3.68, 28.12], [1.37, 1.42, 26.24], [-5.16, 3.86, 25.31], [0.87, 2.86, 23.42], [-5.58, 5.41, 22.35], [0.22, 3.95, 20.43], [1.84, 1.45, 19.54], [-1.41, 1.19, 31.87], [-2.46, 4.97, 30.92], [-1.8, 2.55, 29.14], [-2.85, 6.28, 28.12], [-2.29, 4.01, 26.24], [-1.49, 1.26, 25.31], [-2.73, 5.38, 23.47], [-2.02, 2.59, 22.32], [4.09, 3.7, 20.15], [-1.85, 6.26, 19.54]], "relaxed_positions_A": [[-1.83, 9.01, 6.53], [-1.83, 6.53, 6.53], [-3.67, 5.18, 7.63], [3.66, 2.59, 7.65], [-1.83, 6.48, 8.99], [5.5, 3.89, 8.99], [-3.66, 7.77, 10.26], [-3.66, 5.18, 10.25], [-1.83, 9.07, 11.53], [-1.83, 6.48, 11.53], [-3.67, 5.18, 12.83], [-3.67, 7.78, 12.83], [-1.83, 6.48, 14.11], [-1.83, 9.07, 14.11], [-3.66, 7.78, 15.39], [-3.67, 5.18, 15.44], [-1.81, 9.08, 16.71], [-1.85, 6.45, 16.69], [-3.74, 5.14, 18.11], [-3.66, 7.75, 17.9], [1.83, 3.83, 6.53], [1.83, 1.35, 6.53], [-0.0, 10.37, 7.63], [-0.0, 2.59, 7.65], [-5.5, 6.48, 8.99], [1.83, 3.89, 8.99], [0.0, 2.59, 10.26], [-7.33, 5.18, 10.25], [1.83, 3.89, 11.53], [1.83, 1.3, 11.53], [0.0, 0.0, 12.83], [0.0, 2.59, 12.83], [1.83, 1.3, 14.11], [1.83, 3.89, 14.11], [-0.0, 2.6, 15.42], [0.0, 10.37, 15.43], [1.84, 3.89, 16.69], [1.83, 1.29, 16.67], [-7.27, 5.19, 18.09], [-0.03, 2.62, 18.0], [1.83, 9.01, 6.53], [1.83, 6.53, 6.53], [-0.0, 5.18, 7.63], [-0.0, 7.77, 7.65], [1.83, 6.48, 8.99], [-5.5, 3.89, 8.99], [0.0, 7.77, 10.26], [0.0, 5.18, 10.25], [1.83, 9.07, 11.53], [1.83, 6.48, 11.53], [0.0, 5.18, 12.83], [0.0, 7.78, 12.83], [1.83, 6.48, 14.1], [1.83, 9.07, 14.12], [-0.01, 7.77, 15.41], [-0.01, 5.18, 15.41], [1.82, 9.06, 16.7], [1.84, 6.46, 16.66], [0.01, 5.16, 18.02], [-0.0, 7.77, 17.96], [-1.83, 3.83, 6.53], [-1.83, 1.35, 6.53], [3.66, 5.18, 7.63], [3.66, 7.77, 7.65], [5.5, 6.48, 8.99], [-1.83, 3.89, 8.99], [3.67, 7.77, 10.26], [3.67, 5.18, 10.25], [-1.83, 3.89, 11.53], [5.5, 6.48, 11.53], [3.67, 5.18, 12.83], [3.67, 7.78, 12.83], [-1.83, 1.3, 14.11], [-1.84, 3.89, 14.12], [-3.66, 2.59, 15.41], [3.68, 5.18, 15.41], [-1.85, 3.9, 16.72], [5.52, 6.46, 16.68], [3.67, 5.17, 18.03], [3.68, 7.78, 17.96], [-3.27, 7.66, 31.97], [3.02, 6.25, 31.02], [3.67, 3.82, 29.24], [2.63, 7.55, 28.22], [3.18, 5.29, 26.34], [-3.35, 7.73, 25.41], [2.65, 6.73, 23.53], [3.53, 4.05, 22.94], [-4.01, 3.75, 20.39], [1.84, 6.44, 19.52], [0.4, 5.06, 31.97], [-0.65, 8.84, 31.02], [0.01, 6.42, 29.24], [6.29, 4.96, 28.22], [-0.48, 7.88, 26.34], [0.32, 5.13, 25.41], [-0.83, 9.26, 23.55], [-0.15, 6.5, 22.52], [-1.82, 1.3, 19.56], [-0.12, 8.95, 20.38], [-5.1, 3.77, 31.97], [1.19, 2.36, 31.02], [-5.49, 5.12, 29.24], [0.8, 3.67, 28.22], [1.35, 1.4, 26.34], [-5.18, 3.84, 25.41], [0.84, 2.84, 23.46], [-5.57, 5.37, 22.51], [0.23, 3.97, 20.5], [1.84, 1.45, 19.58], [-1.43, 1.18, 31.97], [-2.48, 4.95, 31.02], [-1.83, 2.53, 29.24], [-2.87, 6.26, 28.22], [-2.31, 3.99, 26.34], [-1.52, 1.25, 25.41], [-2.72, 5.36, 23.56], [-2.05, 2.6, 22.4], [4.05, 3.71, 20.2], [-1.82, 6.28, 19.57]], "largest_force_eV_per_A": 0.02}, "notes_on_the_results": {"warnings": ["The joined cell has rearranged, moving an atom of Sn in Sn by 2.1 Å, and another search could end elsewhere."]}, "run_times": ["structure search with the learned potential PET-MAD and D3 (120 atoms): 289 s on 16 vCPUs (AMD EPYC).", "r²SCAN+rVV10 relaxation of a slab in our DFT code, 5 runs (40 to 120 atoms): 34 to 426 s each on 16 vCPUs (AMD EPYC, Intel Xeon).", "r²SCAN+rVV10 single point of a slab in our DFT code, 5 runs (40 to 120 atoms): 50 to 332 s each on 16 vCPUs (AMD EPYC)."]}